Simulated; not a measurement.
{"formula": "CsKMnI4", "space_group": "P2_1/m", "property": "Bader charges", "method": {"name": "r²SCAN+U+rVV10 (U = 1.7 eV on Mn), with Bader's analysis of the density", "program": "our DFT code", "known_error": "In our tests on over 100 crystals, our DFT code's and VASP's mean charges of an element differed by 0.01 e in the median, and by about 0.3 e at most, in perchlorates, where our DFT code's match a calculation with all the electrons."}, "notes": ["A Bader charge is not an oxidation state: in a salt it's usually smaller, and in an alloy it also counts how the atoms share the space.", "Our own script averages the atoms' charges, and gives any maximum of the density on a bond between two like atoms of a non-metal or metalloid to those atoms.", "The values leave out spin–orbit coupling.", "The remaining notes are on the crystal's structure and ground state.", "In our tests on five chlorides and bromides, the gap in r²SCAN with a U was up to 1.5 eV too narrow.", "With spin–orbit coupling a gap in r²SCAN+U+rVV10 is usually too narrow, so it needn't be nearer the real one than the gap without.", "r²SCAN+U+rVV10 can choose the wrong magnetic order, or give one to a crystal that really has none."], "caution": "The crystal's structure or ground state is in some doubt; see the notes after the results.", "values": {"mean_charges_e": {"Cs": 0.84, "K": 0.84, "Mn": 1.14, "I": -0.7}, "mean_basin_volumes_Å3": {"Cs": 41.2, "K": 23.4, "Mn": 16.0, "I": 56.4}}, "structure": {"cell": {"a": 7.731, "b": 8.147, "c": 10.423, "beta": 109.5}, "sites": [["Cs", "2e", 0.2424, 0.25, 0.4327], ["K", "2e", 0.2784, 0.25, 0.9488], ["Mn", "2e", 0.7095, 0.25, 0.809], ["I", "2e", 0.8989, 0.25, 0.6325], ["I", "2e", 0.9136, 0.25, 0.075], ["I", "4f", 0.4756, 0.5087, 0.7577]], "relaxed_in": "r²SCAN+U+rVV10 (U = 1.7 eV on Mn)", "starting_structure": "a calculated one from the Alexandria database"}, "ground_state": {"method": "r²SCAN+U+rVV10", "program": "our DFT code", "energy_above_hull_meV_per_atom": 20, "magnetic_order": "antiferromagnetic"}, "notes_on_the_results": {"notes": ["The remaining notes are on the crystal's structure and ground state.", "The ground state's band edges weren't searched for again with spin–orbit coupling, so its gap with that may be too wide."]}, "run_times": {"this_property": ["Our DFT code, r²SCAN+U+rVV10 single point with Bader charges (28 atoms, 36 k-points, spin-polarised): 5.0 min on 16 vCPUs (Intel Xeon)."]}}